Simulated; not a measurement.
{"formula": "BaBiCuTe3", "space_group": "P2_1/m", "property": "relaxed structure and formation energy", "method": {"name": "r²SCAN+rVV10", "program": "dft", "known_error": "On compounds with a large volume per atom in our tests, it missed measured formation enthalpies by 0.06 eV per atom and volumes by 1.7% on average. Its competing phases and elements may have used any of our builds. Put on one zero, their energies agreed within 0.13 meV per atom in nine of ten, but about one magnetic run in fifty ended in another state."}, "notes": ["A learned potential took the relaxation's first steps, and DFT finished it. No distortion of lower symmetry was looked for, except any that an order of spins or orbitals brings, so the crystal may be unstable against one.", "The values with spin–orbit coupling rest on a further run, with no atom moved. All the others leave it out. In our tests on four compounds of Pb, formation energies lay 0.12 eV per atom below measured enthalpies on average without the coupling, and 0.03 below with it.", "The hull is built from a list of measured and predicted phases of these elements, in the same method. Most of those were relaxed by a learned potential and then loosely by DFT, which in a few left the potential's cell as it was.", "In our tests the cohesive energies of 22 transition metals missed by 0.4 eV per atom on average, and a compound carries its elements' errors in proportion.", "Without spin–orbit coupling, which lowers free atoms of Tl, Pb, Bi and Po, the cohesive energy is too high.", "A label such as Te1 counts that element's sites, in the structure's order.", "The formation energy is relative to bcc Ba, rhombohedral Bi, fcc Cu and trigonal Te.", "Our list of phases has no other structure of this formula, so none was compared.", "Its two gaps alone don't show whether spin–orbit coupling has inverted the bands.", "r²SCAN+rVV10 puts Cu's and Ag's filled d levels too high, so such a compound's gap is typically 0.6 to 1.1 eV too narrow, and can close.", "With spin–orbit coupling a gap in r²SCAN+rVV10 is usually too narrow, unless the bands are inverted, so it needn't be nearer the real one than the gap without."], "values": {"formation_energy_eV_per_atom": -0.808, "energy_above_hull_meV_per_atom": 31, "cohesive_energy_eV_per_atom": 3.54, "band_gap_eV": 0.73, "gap_is_direct": false, "least_direct_gap_eV": 0.78, "density_g_per_cm3": 6.6, "volume_Å3_per_atom": 33.25, "magnetic_order": "none", "formation_energy_with_spin_orbit_eV_per_atom": -0.763, "band_gap_with_spin_orbit_eV": 0.08, "least_direct_gap_with_spin_orbit_eV": 0.12, "dimensions_of_bonding": 3, "is_polar": false, "nearest_neighbours_Å": {"Cu–Te": 2.6, "Bi–Te": 3.1, "Ba–Te": 3.44}, "neighbours": {"Ba": "7 Te at 3.44 to 3.62 Å and 1 Cu at 3.53 Å", "Bi": "6 Te (1 at 3.10, 2 at 3.11 and 3 at 3.13 Å) [BiTe₆ octahedron]", "Cu": "4 Te (1 at 2.60, 2 at 2.71 and 1 at 2.78 Å) and 2 Cu at 2.75 Å [CuTe₄ tetrahedron, angles 102 to 118°]", "Te1": "1 Cu at 2.78 Å, 2 Bi at 3.11 Å and 3 Ba (2 at 3.50 and 1 at 3.62 Å)", "Te2": "3 Bi at 3.13 Å and 2 Ba at 3.54 Å", "Te3": "3 Cu (1 at 2.60 and 2 at 2.71 Å), 1 Bi at 3.10 Å and 2 Ba at 3.44 Å"}, "shortest_distances_of_other_pairs_Å": {"Bi–Cu": 3.95}, "lowest_mixture_of_other_formulas": [{"formula": "BaBiTe3", "space_group": "P2_12_12_1", "share_of_atoms": 0.833, "formation_energy_eV_per_atom": -1.007, "structure_is_from": "OQMD"}, {"formula": "Cu", "share_of_atoms": 0.167}], "energy_above_that_mixture_meV_per_atom": 31}, "structure": {"cell": {"a": 9.547, "b": 4.433, "c": 9.699, "beta": 103.61}, "sites": [["Ba", "2e", 0.1769, 0.25, 0.2478], ["Bi", "2e", 0.6645, 0.25, 0.1499], ["Cu", "2e", 0.0662, 0.25, 0.5709], ["Te", "2e", 0.1113, 0.25, 0.8649], ["Te", "2e", 0.5574, 0.25, 0.8187], ["Te", "2e", 0.7875, 0.25, 0.4751]], "relaxed_in": "r²SCAN+rVV10", "before_relaxation": {"source": "a calculated one from the Alexandria database", "space_group": "P2_1/m", "cell": {"a": 9.686, "b": 4.486, "c": 9.815, "beta": 103.13}, "sites": [["Ba", "2e", 0.1721, 0.25, 0.2464], ["Bi", "2e", 0.6624, 0.25, 0.1518], ["Cu", "2e", 0.0659, 0.25, 0.5696], ["Te", "2e", 0.1148, 0.25, 0.8635], ["Te", "2e", 0.5611, 0.25, 0.8242], ["Te", "2e", 0.7885, 0.25, 0.4771]]}}, "notes_on_the_results": {"notes": ["Through its 7 Te, Ba shares faces with 2 Ba, edges with 2 Ba, 4 Bi and 3 Cu, and corners with 6 Bi and 3 Cu. Through its 6 Te, Bi shares edges with 4 Ba, 4 Bi and 2 Cu, and corners with 6 Ba and 1 Cu. Through its 4 Te, Cu shares edges with 3 Ba, 2 Bi and 2 Cu, and corners with 3 Ba, 1 Bi and 2 Cu (Cu–Te–Cu 110°).", "No moments survive from a start with parallel spins.", "The band gap is indirect, from the zone-boundary point k = (0, 0, 0.5) to the zone-boundary point k = (0.5, 0, 0). The least direct gap lies at the zone-boundary point k = (0.5, 0, 0). Here k is in the reciprocal axes of the conventional cell."]}, "run_times": {"relaxation_and_ground_state": ["The learned potential PET-MAD, first guess at the structure, which DFT may not use (12 atoms): 15 s on 4 vCPUs (Intel Xeon).", "r²SCAN+rVV10 single point, 2 runs (12 atoms): 19 s (36 k-points) and 22 s (30 k-points, spin-polarised) on 4 vCPUs (AMD EPYC).", "r²SCAN+rVV10 single point, 2 runs (12 atoms): 11 s (100 k-points) and 13 s (128 k-points) on 16 vCPUs (AMD EPYC).", "r²SCAN+rVV10 relaxation (12 atoms, 48 k-points, 6 steps): 16 s on 16 vCPUs (AMD EPYC).", "r²SCAN+rVV10 single point with band energies, 2 runs (12 atoms, 60 k-points): 11 s (bands at 33 k-points) and 18 s (bands at 125 k-points) on 16 vCPUs (AMD EPYC).", "r²SCAN+rVV10+SOC single point with band energies, 2 runs (12 atoms, 36 k-points): 22 s (bands at 12 k-points) and 27 s (with a search for the band edges over many further k-points) on 16 vCPUs (AMD EPYC).", "Together these used 35 vCPU-minutes."]}}